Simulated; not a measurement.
{"formula": "KNa2SbCl6", "space_group": "R3", "property": "band gap", "method": {"name": "HSE06, without phonons or spin–orbit coupling, but for the values that name the coupling", "program": "dft"}, "notes": ["The change that spin–orbit coupling makes to the gap is from HSE06 made self-consistent with it.", "Coordinates of k are in the reciprocal axes of the conventional cell."], "structure": {"cell": {"a": 7.123, "c": 18.829}, "sites": [["K", "3a", 0, 0, 0], ["Na", "3a", 0, 0, 0.2002], ["Na", "3a", 0, 0, 0.7184], ["Sb", "3a", 0, 0, 0.5194], ["Cl", "9b", 0.0111, 0.3461, 0.7829], ["Cl", "9b", 0.079, 0.7141, 0.2748]], "relaxed_in": "r²SCAN+rVV10", "starting_structure": "a calculated one from the Alexandria database"}, "values": {"band_gap_eV": 4.51, "gap_type": "direct", "valence_top_at": "zone-boundary point k = (0, 0, 1.5)", "conduction_bottom_at": "zone-boundary point k = (0, 0, 1.5)", "least_direct_gap_eV": 4.51, "band_gap_with_spin_orbit_eV": 4.31, "least_direct_gap_with_spin_orbit_eV": 4.31}, "ground_state": {"method": "r²SCAN+rVV10", "program": "dft", "energy_above_hull_meV_per_atom": 35, "band_gap_eV": 3.9, "band_gap_with_spin_orbit_eV": 3.72, "magnetic_order": "none"}, "notes_on_the_results": {"notes": ["The valence bands are as high at a point near k = (0.33, 0, 0.17), to within 0.01 eV."], "on_the_method": {"known_error": "In our tests on ten ionic halides to which it gave 4 to 6 eV, HSE06 was 1.1 to 2.6 eV narrower than the measured band gap."}}, "run_times": {"this_property": ["HSE06 single point with band energies, 2 runs (10 atoms): 16 s (16 k-points, bands at 4 k-points) and 27 s (25 k-points, bands at 5 k-points) on 16 vCPUs (Intel Xeon).", "HSE06+SOC single point with band energies (10 atoms, 16 k-points, bands at 4 k-points): 3.6 min on 16 vCPUs (Intel Xeon).", "Together these used 69 vCPU-minutes."]}}